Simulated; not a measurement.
{"solid": "Ni5Al3", "about": "A crystal that was tested as a rival to conductors in their atomic layer deposition. It may be unstable, or no solid at these temperatures. It was relaxed from a database's structure, with no shaking. No other forms were searched, so this needn't be the lowest or the usual one.", "method": "Plane-wave PAW DFT, with no Hubbard U or spin–orbit coupling. rev-vdW-DF2 made the structures, and the other functionals are single points on those. Each energy had a search for lower electronic states, and is extrapolated to no smearing. optB88-vdW is close kin to rev-vdW-DF2, so their agreement shows little, and RPBE has no dispersion, which leaves layered and molecular crystals strained or unbound. Every functional's thermal terms come from rev-vdW-DF2's harmonic phonons (by phonopy), at a fixed volume, with no electronic, magnetic or configurational entropy. Melting, sublimation and other changes of phase are ignored.", "lab_check": "Against 26 measured enthalpies of formation of silicides and aluminides, the mean absolute error was 0.032 eV an atom (5.9% of the mean size) in rev-vdW-DF2, 0.046 (8.6%) in r²SCAN+rVV10, 0.049 (9.1%) in optB88-vdW and 0.026 (4.8%) in RPBE. In rev-vdW-DF2, 226 differences between them of over 0.1 eV an atom (0.29 on average) were 15% off, and 100% had the right sign. So rev-vdW-DF2 met our pass mark (0.07 eV an atom and 15%, with differences under 50% off and 85% right in sign). Other solids weren't checked.", "formation_in_eV_an_atom": {"from": "solid Ni and solid Al", "static_energy": {"rev-vdW-DF2": -0.57, "r²SCAN+rVV10": -0.551, "optB88-vdW": -0.572, "RPBE": -0.545}, "agreement_on_that": "The methods agree on the sign, and range over 0.03 eV an atom, or 5% of their mean.", "enthalpy_at_298_K": {"rev-vdW-DF2": -0.568, "r²SCAN+rVV10": -0.549, "optB88-vdW": -0.57, "RPBE": -0.543}, "free_energy_at_200_°C": {"rev-vdW-DF2": -0.559, "r²SCAN+rVV10": -0.54, "optB88-vdW": -0.561, "RPBE": -0.535}, "free_energy_at_300_°C": {"rev-vdW-DF2": -0.557, "r²SCAN+rVV10": -0.538, "optB88-vdW": -0.559, "RPBE": -0.533}, "free_energy_at_400_°C": {"rev-vdW-DF2": -0.555, "r²SCAN+rVV10": -0.536, "optB88-vdW": -0.557, "RPBE": -0.531}}, "in_rev-vdW-DF2": {"space_group": "Cmmm (65)", "volume_in_Å³_an_atom": 11.56, "shortest_distances_in_Å": {"Al–Al": 2.804, "Al–Ni": 2.386, "Ni–Ni": 2.493}, "structure": {"cell": {"a_Å": 4.985, "b_Å": 4.985, "c_Å": 3.746, "alpha": 90.0, "beta": 90.0, "gamma": 96.565}, "fractional_positions": "Al 0.5000 0.5000 0.0000; Al 0.7803 0.2197 0.5000; Al 0.2197 0.7803 0.5000; Ni 0.0000 0.0000 0.0000; Ni 0.0000 0.5000 0.0000; Ni 0.5000 0.0000 0.0000; Ni 0.2773 0.2773 0.5000; Ni 0.7227 0.7227 0.5000"}, "phonons": {"atoms_in_the_supercell": 56, "highest_in_cm⁻¹_with_no_LO–TO_splitting": 401, "zero_point_energy_in_eV_an_atom": 0.042, "entropy_at_298_K_in_J/K_a_mole_of_formula_units": 206.6}}, "run_times": ["rev-vdW-DF2 relaxation of a crystal (8 atoms): 11 s on 16 vCPUs (AMD EPYC).", "rev-vdW-DF2 single point, with a search for lower electronic states (8 atoms): 17 s on 16 vCPUs (AMD EPYC).", "r²SCAN+rVV10 single point, with a search for lower electronic states (8 atoms): 48 s on 16 vCPUs (AMD EPYC).", "optB88-vdW single point, with a search for lower electronic states (8 atoms): 21 s on 16 vCPUs (AMD EPYC).", "RPBE single point, with a search for lower electronic states (8 atoms): 13 s on 16 vCPUs (AMD EPYC).", "rev-vdW-DF2 forces for phonopy's finite displacements, in the DFT code (56 atoms): 290 s on 16 vCPUs (AMD EPYC)."]}